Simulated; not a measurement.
{"subject": "Diffusion of one Cu adatom at a B step (with a triangular microfacet) of Ag(111)", "series": ["Adatoms at a B step (with a triangular microfacet) of Ag(111), in which the adatom changes", "Cu adatoms at a B step (with a triangular microfacet) of metals' close-packed faces, in which the substrate's metal changes"], "substrate": "The cell has Ag₉₆ and one adatom, in 11.53 × 13.52 Å at 90°, and is 25.5 Å high. It was cut from the fcc crystal (a = 4.077 Å in r²SCAN+rVV10), with close-packed rows along x, and its lowest 48 atoms are held. The slab is the vicinal (3 3 2) face, whose straight steps have no kinks and lie only five or six rows apart. The clean slab was relaxed in each semilocal method, also from one random shake, which found nothing lower by over 0.02 eV. No other reconstruction was tried, whatever the real face does.", "method": {"r²SCAN+rVV10": "Plane-wave PAW in the DFT code, with a cutoff of 450 eV (the middle of a smooth one), 3 × 3 k-points centred on Γ, Gaussian smearing of 0.15 eV extrapolated to zero, and a dipole correction. Sites and saddles were run without spin, unless a test of each found a lower magnetic state. Each site and saddle is converged to 0.03 eV/Å on DFT's own forces, and each saddle's DFT curvature along its path is negative or nearly zero, unless a doubt says otherwise. Forces had an SCF tolerance of 1e-6 eV an atom, which is looser than the default. Each energy had the default, and the program's search for lower electronic states.", "PBEsol": "Converged in the same way at its own lattice constant (-0.6%), with a cutoff of 420 eV. Its points began at r²SCAN+rVV10's, and it had no search of its own for other sites or paths.", "RPBE": "Converged in the same way at its own lattice constant (+3.3%), with a cutoff of 420 eV. Its points began at r²SCAN+rVV10's, and it had no search of its own for other sites or paths.", "search": "The learned potential PET-MAD-S v1.6.0, corrected to this case's 26 r²SCAN+rVV10 points, proposed the structures. From 18 unlike places it found 7 sites and traced 6 paths between sites, and 3 exchanges with one surface atom, of which DFT followed the lowest if it came within about 0.6 eV of the hops. Every energy here is DFT's, but which sites a saddle joins, and the stability of each point in other directions, rest on that corrected potential.", "left_out": "The energies have no zero-point or thermal part, and no spin–orbit coupling. The cell is neutral, and the surface has no defects but those named."}, "known_errors": ["Against 5 measured barriers along steps, r²SCAN+rVV10's median error is 35% (0.27 eV), and against 10 measured Ehrlich–Schwoebel barriers it is 0.15 eV (120% of their mean size), with 0.68 eV the worst. PBEsol's are 39% and 136%, and RPBE's 30% and 98%. Always guessing the median measured value would err by 18% and 0.05 eV (44%), so both miss our marks. It was noticed afterwards that one measured descent probably counts from a trap at the step's brink. Counted so, r²SCAN+rVV10's median error falls to 0.10 eV (85%), which still misses. Real steps have kinks, at which descent can be easier. On flat faces, mostly of metals, r²SCAN+rVV10's barriers have a median error of 26% against 87 measurements, which misses our mark of 20%.", "Against 26 measured adsorption energies of metal atoms, nearly all on metals, r²SCAN+rVV10's median error is 26% (0.53 eV; always guessing the measured median gives 15%), and it binds too strongly in 21. That misses our mark of 10%.", "A harder search from other starts, begun on another potential, was made for 7 random cases of this sort (1 slower one had not ended, and may do worse). It changed none of 27 barriers by over 0.03 eV, and 1 more had a value in only one of the searches. Rearranged structures are only met by chance, and it met one over 0.1 eV below the usual search's lowest in none of those cases.", "In 4 random cases at steps, one more layer with a finer k-mesh and more vacuum changed barriers by a mean of 0.02 eV (4% of their mean size) and at most 0.05 eV, and adsorption energies by a mean of 0.01 eV (1% or less of their mean size) and at most 0.01 eV. It changed one case's Ehrlich–Schwoebel barriers by more, from +0.09 to -0.06 eV by a hop, and from -0.07 to -0.16 by exchange. Wider terraces weren't tried. "], "meanings": "An adsorption energy is from the clean slab and the free atom, and is negative where the atom binds. The terrace's hop runs along the step, between the first and second rows behind the edge's own. A barrier for descending counts from the lowest site at the brink, or from the terrace's if the brink has none. An Ehrlich–Schwoebel barrier is the descent's saddle less that of the terrace's hop. In an exchange the adatom takes the place of an atom of the edge, and pushes it out to the step's foot. Exchange on the terrace and along the foot isn't covered, though on some (100) faces it is the terrace's easier move.", "energies_eV": {"barrier for hopping on the terrace": {"r²SCAN+rVV10": 0.076, "PBEsol": 0.088, "RPBE": 0.07}, "barrier for hopping along the step's foot": {"r²SCAN+rVV10": 0.309, "PBEsol": 0.324, "RPBE": 0.24}, "barrier for descending by a hop": {"r²SCAN+rVV10": 0.446, "PBEsol": 0.444, "RPBE": 0.315}, "Ehrlich–Schwoebel barrier, by a hop": {"r²SCAN+rVV10": 0.377, "PBEsol": 0.355, "RPBE": 0.225}, "barrier for descending by exchange": {"r²SCAN+rVV10": 0.118, "PBEsol": 0.164, "RPBE": 0.123}, "Ehrlich–Schwoebel barrier, by exchange": {"r²SCAN+rVV10": 0.049, "PBEsol": 0.075, "RPBE": 0.033}, "energy at the step's foot, from the terrace": {"r²SCAN+rVV10": -0.617, "PBEsol": -0.616, "RPBE": -0.411}, "adsorption energy at the step's foot": {"r²SCAN+rVV10": -3.397, "PBEsol": -3.371, "RPBE": -2.396}}, "agreement_between_methods": ["The barrier for hopping along the step's foot spans 0.084 eV among these 3 methods, or 29% of their mean size.", "The adsorption energy at the step's foot spans 1.001 eV among these 3 methods, or 33% of their mean size.", "Of descent by a hop and descent by exchange, descent by exchange is lower in r²SCAN+rVV10, PBEsol and RPBE.", "They agree on the sign of each energy that more than one of them gives."], "rates_per_second": {"about": "At 25, 100, 250 and 400 °C, for crossing one copy of that saddle from the site that its barrier counts from, by transition-state theory with no tunnelling or recrossing. Every method takes r²SCAN+rVV10's prefactors, which treat the adatom alone, on a held slab, as a quantum harmonic oscillator. The prefactors haven't been checked against measurements, and an error of 0.1 eV in a barrier changes a rate 49-fold at 25 °C and 5.6-fold at 400 °C.", "hopping on the terrace": {"prefactor": "2.0e12, 2.0e12, 2.0e12, 2.0e12 (from vibrations of 2.7, 2.8 and 5.1 THz at the site, and 3.7 and 5.1 THz across the saddle)", "note": "The barrier is under 3 kT from 25 °C in r²SCAN+rVV10 and RPBE, and from 100 °C in PBEsol. The motion is then no longer by separate hops, and the rate is only a scale.", "r²SCAN+rVV10": "1.1e11, 1.9e11, 3.8e11, 5.5e11", "PBEsol": "6.7e10, 1.3e11, 2.9e11, 4.5e11", "RPBE": "1.3e11, 2.3e11, 4.3e11, 6.1e11", "fastest_over_slowest": "2, 1.8, 1.5, 1.4"}, "hopping along the step's foot": {"prefactor": "2.1e12, 2.1e12, 2.1e12, 2.1e12 (from vibrations of 2.6, 3.9 and 4.7 THz at the site, and 4.2 and 5.4 THz across the saddle)", "r²SCAN+rVV10": "1.2e7, 1.4e8, 2.2e9, 1.0e10", "PBEsol": "6.9e6, 8.7e7, 1.6e9, 7.8e9", "RPBE": "1.8e8, 1.2e9, 1.0e10, 3.3e10", "fastest_over_slowest": "26, 14, 6.4, 4.3"}, "descending by a hop": {"prefactor": "2.2e12, 2.2e12, 2.2e12, 2.2e12 (from vibrations of 2.7, 2.8 and 5.1 THz at the site, and 3.5 and 5.0 THz across the saddle)", "r²SCAN+rVV10": "6.3e4, 2.1e6, 1.1e8, 1.0e9", "PBEsol": "6.8e4, 2.2e6, 1.2e8, 1.0e9", "RPBE": "1.0e7, 1.2e8, 2.0e9, 9.6e9", "fastest_over_slowest": "1.6e2, 59, 18, 9.6"}, "descending by exchange": {"prefactor": "2.0e12, 2.0e12, 2.0e12, 2.0e12 (assumed to be that for hopping on the terrace, so these rates may be tenfold off or more)", "note": "The barrier is under 3 kT from 250 °C in r²SCAN+rVV10 and RPBE, and from 400 °C in PBEsol. The motion is then no longer by separate hops, and the rate is only a scale.", "r²SCAN+rVV10": "2.1e10, 5.2e10, 1.5e11, 2.7e11", "PBEsol": "3.5e9, 1.2e10, 5.4e10, 1.2e11", "RPBE": "1.7e10, 4.5e10, 1.3e11, 2.5e11", "fastest_over_slowest": "6, 4.2, 2.8, 2.2"}}, "sites_and_saddles_in_r²SCAN+rVV10": {"terrace site": {"nearest_neighbours_A": "3 Ag at 2.52", "distance_beyond_the_edge's_row_A": -3.24, "height_over_the_edge's_row_A": 1.95, "most_displaced_atom_of_the_slab": "Ag, by 0.05 Å", "adatom's_Bader_charge_e": 0.05, "adatom's_Hirshfeld_moment_muB": 0.0, "change_in_the_work_function_eV": -0.1, "atoms_around_the_adatom_A": "Cu 0.00 0.00 0.00; Ag 1.48 1.13 -1.70; Ag -1.48 1.13 -1.70; Ag 0.00 -1.36 -2.13; Ag 0.00 3.51 -1.33; Ag 2.88 -1.32 -2.11; Ag -2.88 -1.32 -2.11"}, "saddle on the terrace": {"energy_over_the_terrace_site_eV": 0.076, "nearest_neighbours_A": "2 Ag at 2.46, 1 Ag at 2.92, 1 Ag at 2.94", "distance_beyond_the_edge's_row_A": -3.68, "height_over_the_edge's_row_A": 1.91, "most_displaced_atom_of_the_slab": "Ag, by 0.18 Å", "adatom's_Bader_charge_e": 0.04, "adatom's_Hirshfeld_moment_muB": 0.0, "change_in_the_work_function_eV": -0.09, "adatom's_rough_share_of_the_motion_along_the_path": 0.94, "atoms_around_the_adatom_A": "Cu 0.00 0.00 0.00; Ag 0.77 1.65 -1.65; Ag -0.80 -0.98 -2.11; Ag 2.05 -0.87 -1.89; Ag -2.09 1.46 -1.47; Ag 0.68 -3.36 -2.44; Ag -0.73 3.98 -1.23; Ag 3.61 1.55 -1.58"}, "site at the brink": {"energy_over_the_terrace_site_eV": 0.007, "nearest_neighbours_A": "1 Ag at 2.52, 2 Ag at 2.53", "distance_beyond_the_edge's_row_A": -1.55, "height_over_the_edge's_row_A": 1.93, "most_displaced_atom_of_the_slab": "Ag, by 0.06 Å", "adatom's_Bader_charge_e": 0.04, "adatom's_Hirshfeld_moment_muB": 0.0, "change_in_the_work_function_eV": -0.09, "atoms_around_the_adatom_A": "Cu 0.00 0.00 0.00; Ag -0.01 1.92 -1.63; Ag 1.47 -0.58 -1.97; Ag -1.47 -0.58 -1.97; Ag 2.87 1.85 -1.61; Ag -2.88 1.85 -1.61; Ag 0.00 -2.99 -2.38"}, "saddle of the descent by a hop": {"energy_over_the_terrace_site_eV": 0.453, "nearest_neighbours_A": "2 Ag at 2.46", "distance_beyond_the_edge's_row_A": 1.09, "height_over_the_edge's_row_A": 1.66, "most_displaced_atom_of_the_slab": "Ag, by 0.04 Å", "adatom's_Bader_charge_e": 0.01, "adatom's_Hirshfeld_moment_muB": 0.0, "change_in_the_work_function_eV": -0.03, "adatom's_rough_share_of_the_motion_along_the_path": 0.97, "atoms_around_the_adatom_A": "Cu 0.00 0.00 0.00; Ag 1.48 -0.78 -1.81; Ag -1.48 -0.78 -1.81; Ag 0.00 -3.20 -2.16; Ag 0.00 0.58 -3.83; Ag 4.33 -0.79 -1.83; Ag -4.33 -0.79 -1.83; Ag 1.44 3.01 -3.42; Ag -1.44 3.01 -3.42"}, "saddle of the descent by exchange": {"energy_over_the_terrace_site_eV": 0.125, "nearest_neighbours_A": "1 Ag at 2.46, 1 Ag at 2.48, 1 Ag at 2.63, 1 Ag at 2.87", "distance_beyond_the_edge's_row_A": -0.97, "height_over_the_edge's_row_A": 1.55, "most_displaced_atom_of_the_slab": "Ag, by 0.81 Å", "adatom's_Bader_charge_e": 0.03, "adatom's_Hirshfeld_moment_muB": 0.0, "change_in_the_work_function_eV": -0.01, "adatom's_rough_share_of_the_motion_along_the_path": 0.27, "atoms_around_the_adatom_A": "Cu 0.00 0.00 0.00; Ag -0.47 2.03 -1.30; Ag 1.13 -1.33 -1.75; Ag -1.74 -1.14 -1.62; Ag 2.29 1.16 -1.29; Ag -3.22 1.26 -1.34; Ag -0.36 0.14 -3.81"}, "site at the step's foot": {"energy_over_the_terrace_site_eV": -0.617, "nearest_neighbours_A": "1 Ag at 2.50, 2 Ag at 2.64, 2 Ag at 2.66", "distance_beyond_the_edge's_row_A": 2.31, "height_over_the_edge's_row_A": -0.28, "most_displaced_atom_of_the_slab": "Ag, by 0.17 Å", "adatom's_Bader_charge_e": 0.05, "adatom's_Hirshfeld_moment_muB": 0.0, "change_in_the_work_function_eV": 0.02, "atoms_around_the_adatom_A": "Cu 0.00 0.00 0.00; Ag 0.00 -1.02 -2.28; Ag 1.44 1.46 -1.67; Ag -1.44 1.46 -1.67; Ag 1.42 -2.24 -0.10; Ag -1.43 -2.24 -0.10; Ag 2.89 -0.95 -2.14; Ag -2.89 -0.95 -2.14; Ag 0.00 3.91 -1.30"}, "saddle along the step's foot": {"energy_over_the_terrace_site_eV": -0.307, "nearest_neighbours_A": "2 Ag at 2.47, 2 Ag at 2.66", "distance_beyond_the_edge's_row_A": 2.25, "height_over_the_edge's_row_A": -0.29, "most_displaced_atom_of_the_slab": "Ag, by 0.23 Å", "adatom's_Bader_charge_e": 0.07, "adatom's_Hirshfeld_moment_muB": 0.0, "change_in_the_work_function_eV": 0.01, "adatom's_rough_share_of_the_motion_along_the_path": 0.85, "atoms_around_the_adatom_A": "Cu 0.00 0.00 0.00; Ag 0.00 1.66 -1.83; Ag 0.00 -2.47 -0.02; Ag -1.43 -0.89 -2.06; Ag 1.43 -0.89 -2.06; Ag -2.86 -2.27 -0.07; Ag 2.86 -2.27 -0.07; Ag -2.87 1.53 -1.69; Ag 2.87 1.53 -1.69"}}, "clean_surface": {"work_function_eV": {"r²SCAN+rVV10": 4.37, "PBEsol": 4.46, "RPBE": 4.12}}, "free_atom": {"moment_muB": {"r²SCAN+rVV10": 1.0, "PBEsol": 1.0, "RPBE": 1.0}}, "run_times": ["r²SCAN+rVV10 relaxation of a bulk metal in the DFT code (1 atoms): 8 s on 8 vCPUs (AMD EPYC).", "r²SCAN+rVV10 relaxation of a clean slab (96 atoms): 615 s on 16 vCPUs (AMD EPYC).", "search for sites and paths on the learned potential PET-MAD-S v1.6.0 (97 atoms): 440 s on 8 vCPUs (AMD EPYC).", "r²SCAN+rVV10 single points that steer the search in the DFT code, 4 runs (97 atoms): 97 to 656 s each on 16 vCPUs (AMD EPYC, AMD EPYC 9755, Intel Xeon).", "search for sites and paths on the learned potential PET-MAD-S v1.6.0, corrected to the DFT points so far, 3 runs (97 atoms): 262 to 721 s each on 8 vCPUs (AMD EPYC).", "r²SCAN+rVV10 points that settle a minimum, and its search for lower states, in the DFT code, 5 runs (97 atoms): 786 to 2,173 s each on 16 vCPUs (AMD EPYC, Intel Xeon).", "r²SCAN+rVV10 points that settle a saddle, and its search for lower states, in the DFT code, 4 runs (97 atoms): 875 to 1,326 s each on 16 vCPUs (AMD EPYC, Intel Xeon).", "r²SCAN+rVV10 single point of a clean slab, with the search for lower states, in the DFT code (96 atoms): 610 s on 16 vCPUs (AMD EPYC).", "r²SCAN+rVV10 states of a free atom in the DFT code (1 atoms): 31 s on 8 vCPUs (AMD EPYC).", "r²SCAN+rVV10 single points for the adatom's vibrations in the DFT code, 6 runs (97 atoms): 771 to 1,354 s each on 16 vCPUs (AMD EPYC 9755, Intel Xeon, Intel Xeon Platinum 8488C).", "PBEsol relaxation of a bulk metal in the DFT code (1 atoms): 8 s on 8 vCPUs (AMD EPYC).", "PBEsol relaxation of a clean slab, 2 runs (96 atoms): 49 to 337 s each on 16 vCPUs (AMD EPYC).", "PBEsol single point of a clean slab, with the search for lower states, in the DFT code (96 atoms): 371 s on 16 vCPUs (AMD EPYC).", "PBEsol states of a free atom in the DFT code (1 atoms): 11 s on 8 vCPUs (AMD EPYC).", "PBEsol points that settle a minimum, and its search for lower states, in the DFT code, 3 runs (97 atoms): 380 to 2,573 s each on 16 vCPUs (AMD EPYC, Intel Xeon).", "PBEsol points that settle a saddle, and its search for lower states, in the DFT code, 4 runs (97 atoms): 373 to 1,394 s each on 16 vCPUs (AMD EPYC, Intel Xeon).", "RPBE relaxation of a bulk metal in the DFT code (1 atoms): 8 s on 8 vCPUs (AMD EPYC).", "RPBE relaxation of a clean slab, 2 runs (96 atoms): 40 to 499 s each on 16 vCPUs (AMD EPYC).", "RPBE single point of a clean slab, with the search for lower states, in the DFT code (96 atoms): 484 s on 16 vCPUs (AMD EPYC).", "RPBE states of a free atom in the DFT code (1 atoms): 11 s on 8 vCPUs (AMD EPYC).", "RPBE points that settle a minimum, and its search for lower states, in the DFT code, 3 runs (97 atoms): 620 to 1,009 s each on 16 vCPUs (AMD EPYC, Intel Xeon).", "RPBE points that settle a saddle, and its search for lower states, in the DFT code, 4 runs (97 atoms): 489 to 1,193 s each on 16 vCPUs (AMD EPYC, Intel Xeon)."]}